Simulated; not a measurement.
{"material": "amorphous Si₆₃La₂₄Ca₁₃ oxide", "family": "silicate glasses and oxynitrides", "design": {"base": "Si", "second": "Ca", "second_percent": 13, "third": "La", "third_percent": 24, "fourth": null, "fourth_percent": 0, "nitrogen": 0}, "nominal_atomic_percent": {"Ca": 4.73, "La": 8.73, "O": 63.64, "Si": 22.91}, "method": "One cell of this glass, which learned potentials quenched from the melt and DFT then relaxed. One cell's values scatter about the glass's. Springs kept the hot anions from pairing. So fast a quench leaves more disorder than a real glass has, and the composition may really crystallise or unmix. VASP then calculated the cells in r²SCAN+rVV10 at one k-point, without spin. A cell counts as relaxed if no force is over 0.15 eV/Å. A learned potential proposes how the ions follow a strain or a field, and directions in which it slides are pinned. That can leave one cell's modulus a fifth too high. The moduli are Voigt's averages, an upper bound. Neighbours are counted within 1.32 times the cation's usual distance to its three nearest anions, and their means are over the cations. The mean bond length averages each kind of bond's median. The formation energy is from the elements' crystals and molecules, whose runs had their own cutoff and k-meshes, with no correction. The electrons' responses are plain r²SCAN's. The spectrum is of independent electrons on a finer mesh, with the empty bands raised by HSE06's shift. Tauc's line is fitted where α is 30,000 to 200,000 per cm, and no gap is given where it ends well below the cells' lowest transitions. The index is at 633 nm, from ε∞ in a finite field, with that spectrum's dispersion.", "check_against_measurements": {"summary": "Against measurements on dense films and bulk glasses of oxides and oxynitrides, this method's mean error, and its root-mean-square error in a change, were: density 1% low and 5% (45 cases); Young's modulus 18% low and 21% (29 cases); index 1% high and 3% (34 cases); dielectric constant κ 3% low and 37% (76 cases); Tauc gap 13% low and 23% (31 cases, and 1 with no value). Over amorphous materials of all sorts, they were 1% high and 2% for 50 bond lengths, and 1% high and 13% for 53 coordination numbers. No formation energy or thermal conductivity was compared.", "properties": {"density": {"bar": "met", "least_change_taken_as_resolved": "12%"}, "Young's modulus": {"bar": "missed, with an error in a change of 21% (23% among films), against a bar of 11% and 64% for predicting no change", "least_change_taken_as_resolved": "26%"}, "refractive index": {"bar": "missed, with an error in a change of 4.1% among films, against a bar of 3.5% and 19% for predicting no change", "least_change_taken_as_resolved": "7%"}, "dielectric constant κ": {"bar": "missed, with an error in a change of 37% (45% among films), against a bar of 15% and 90% for predicting no change", "least_change_taken_as_resolved": "57%"}, "Tauc gap": {"bar": "missed, with an error in a change of 23%, against a bar of 9% and 39% for predicting no change", "least_change_taken_as_resolved": "26%"}, "mean bond length": {"bar": "missed, with an error in a change of 2.7% among films, against a bar of 2% and 22% for predicting no change", "least_change_taken_as_resolved": "4%"}, "mean coordination number": {"bar": "missed, with an error in a change of 13% (15% among films), against a bar of 10% and 69% for predicting no change", "least_change_taken_as_resolved": "17%"}}}, "atoms_in_the_cell": {"Ca": 4, "La": 10, "O": 65, "Si": 23}, "density_g_per_cm3": 3.595, "youngs_modulus_gpa": 71.441, "mean_coordination": 5.027, "mean_bond_length_angstrom": 2.042, "formation_energy_ev_per_atom": -3.25, "bulk_modulus_gpa": 49.37, "shear_modulus_gpa": 28.376, "failures": [], "structure_from_the_learned_potential": {"cubic_cell_side_angstrom": 11.488, "positions_angstrom": {"Ca": [[3.816, 1.885, 11.269], [6.137, 0.587, 5.029], [1.531, 4.222, 1.307], [2.606, 5.282, 6.446]], "La": [[2.313, 1.294, 7.414], [5.431, 10.166, 1.198], [9.749, 11.07, 10.254], [1.987, 10.12, 11.278], [10.726, 0.496, 5.439], [9.021, 6.467, 8.566], [8.09, 3.266, 6.481], [8.564, 7.962, 1.039], [5.662, 5.404, 8.109], [9.558, 3.528, 10.253]], "O": [[3.403, 8.603, 1.093], [10.178, 0.64, 2.849], [7.56, 10.346, 5.105], [3.301, 3.366, 5.127], [5.883, 5.575, 1.106], [9.4, 10.304, 0.946], [5.033, 4.376, 3.313], [7.112, 9.224, 2.583], [2.048, 0.69, 9.76], [8.384, 5.473, 1.928], [0.449, 9.283, 4.894], [4.266, 10.252, 10.585], [2.409, 10.469, 3.663], [0.768, 10.846, 6.912], [1.233, 1.623, 5.217], [0.197, 0.215, 0.058], [4.436, 1.028, 6.587], [8.298, 5.021, 4.439], [6.63, 8.541, 11.358], [0.024, 9.599, 9.861], [9.491, 9.649, 3.476], [1.332, 3.473, 7.389], [1.535, 2.588, 11.381], [5.908, 1.069, 0.366], [0.099, 6.943, 9.745], [10.496, 4.505, 8.255], [2.489, 8.782, 6.536], [9.523, 3.258, 2.73], [3.844, 3.849, 0.952], [10.734, 7.647, 0.655], [4.81, 3.111, 8.269], [0.251, 10.06, 2.349], [7.944, 7.713, 4.429], [8.766, 8.677, 9.9], [0.081, 8.356, 7.481], [3.513, 6.138, 2.204], [1.688, 7.934, 2.92], [11.103, 5.013, 11.48], [10.397, 2.139, 7.008], [1.047, 6.283, 5.366], [8.088, 5.817, 10.982], [7.559, 6.08, 6.633], [6.081, 2.927, 5.18], [10.835, 4.22, 5.68], [1.629, 6.635, 0.543], [10.597, 5.624, 3.465], [3.004, 1.588, 3.321], [4.861, 5.17, 5.916], [3.231, 0.01, 1.301], [2.183, 8.538, 9.124], [6.635, 10.122, 9.285], [8.697, 1.664, 4.667], [6.929, 1.518, 7.394], [1.281, 3.619, 3.379], [7.34, 3.448, 0.473], [4.89, 11.219, 3.303], [6.753, 7.408, 8.874], [8.5, 1.429, 11.066], [11.012, 1.781, 9.68], [4.375, 9.59, 8.075], [4.939, 0.647, 9.023], [3.762, 6.864, 7.874], [7.866, 4.361, 8.649], [7.724, 1.419, 2.159], [9.912, 6.627, 5.785]], "Si": [[0.548, 8.349, 9.048], [3.376, 0.09, 2.92], [10.187, 10.555, 2.304], [11.229, 3.563, 7.157], [4.876, 3.936, 4.874], [11.122, 5.72, 5.053], [2.608, 7.364, 1.686], [5.051, 10.528, 9.232], [0.813, 1.408, 10.61], [2.115, 2.599, 4.22], [7.916, 9.314, 3.981], [0.966, 9.306, 6.447], [8.978, 1.767, 3.095], [7.128, 8.645, 9.824], [1.242, 9.379, 3.461], [8.351, 6.448, 5.306], [3.306, 8.386, 7.901], [5.371, 1.668, 7.777], [7.348, 5.053, 0.69], [7.3, 1.782, 0.601], [0.087, 6.542, 11.392], [9.25, 4.799, 3.115], [4.565, 4.924, 1.869]]}}, "structure_relaxed_by_dft": {"cubic_cell_side_angstrom": 11.433, "positions_angstrom": {"Ca": [[3.785, 1.855, 11.173], [6.216, 0.544, 5.022], [1.526, 4.176, 1.333], [2.571, 5.199, 6.398]], "La": [[2.287, 1.23, 7.299], [5.399, 10.149, 1.235], [9.698, 11.024, 10.138], [1.965, 10.056, 11.249], [10.479, 0.401, 5.477], [8.97, 6.458, 8.504], [8.015, 3.285, 6.462], [8.548, 7.945, 1.097], [5.594, 5.388, 8.073], [9.51, 3.523, 10.218]], "O": [[3.411, 8.55, 1.136], [10.127, 0.599, 2.855], [7.968, 10.393, 5.134], [3.253, 3.218, 5.132], [5.867, 5.57, 1.151], [9.379, 10.284, 0.877], [4.966, 4.23, 3.276], [7.097, 9.356, 2.675], [2.039, 0.685, 9.675], [8.367, 5.461, 1.919], [0.412, 9.265, 4.855], [4.242, 10.186, 10.547], [2.45, 10.403, 3.677], [0.645, 10.773, 6.927], [1.098, 1.581, 5.173], [0.193, 0.228, 0.051], [4.443, 0.946, 6.536], [8.26, 4.992, 4.41], [6.636, 8.539, 11.347], [0.022, 9.529, 9.835], [9.57, 9.445, 3.3], [1.304, 3.402, 7.359], [1.521, 2.592, 11.308], [5.863, 1.068, 0.344], [0.099, 6.873, 9.722], [10.438, 4.5, 8.231], [2.457, 8.812, 6.497], [9.539, 3.254, 2.677], [3.84, 3.842, 0.866], [10.698, 7.629, 0.683], [4.84, 3.089, 8.17], [0.353, 10.041, 2.265], [7.908, 7.706, 4.407], [8.746, 8.632, 9.817], [0.055, 8.271, 7.455], [3.488, 6.065, 2.24], [1.681, 7.872, 2.944], [11.036, 4.973, 0.057], [10.254, 2.145, 6.972], [1.041, 6.327, 5.403], [8.066, 5.83, 10.93], [7.479, 6.051, 6.593], [6.036, 2.835, 5.159], [10.781, 4.226, 5.663], [1.636, 6.595, 0.554], [10.555, 5.658, 3.463], [2.768, 1.616, 3.176], [4.805, 5.078, 5.862], [3.227, 11.428, 1.289], [2.175, 8.47, 9.082], [6.617, 10.085, 9.248], [8.628, 1.717, 4.616], [6.933, 1.444, 7.342], [1.239, 3.739, 3.458], [7.297, 3.452, 0.462], [4.858, 11.33, 3.323], [6.686, 7.369, 8.867], [8.443, 1.437, 10.96], [10.951, 1.773, 9.599], [4.376, 9.526, 8.029], [4.915, 0.647, 8.987], [3.706, 6.817, 7.773], [7.802, 4.352, 8.619], [7.712, 1.421, 2.112], [9.842, 6.613, 5.791]], "Si": [[0.54, 8.277, 9.019], [3.325, 0.145, 2.911], [10.221, 10.5, 2.212], [11.145, 3.534, 7.131], [4.813, 3.821, 4.847], [11.079, 5.732, 5.054], [2.607, 7.306, 1.713], [5.025, 10.474, 9.196], [0.808, 1.408, 10.529], [1.987, 2.584, 4.214], [8.044, 9.305, 3.979], [0.907, 9.252, 6.416], [8.961, 1.774, 3.053], [7.107, 8.608, 9.798], [1.262, 9.342, 3.447], [8.294, 6.421, 5.277], [3.278, 8.348, 7.839], [5.368, 1.623, 7.715], [7.321, 5.057, 0.685], [7.255, 1.786, 0.567], [0.088, 6.498, 11.371], [9.243, 4.788, 3.099], [4.542, 4.866, 1.857]]}}, "run_times": ["melt and quench on the learned potential PET-MAD-S 1.6 (with VASP's single points, to correct its pressure), 6 runs (96 to 102 atoms): 5,583 to 9,112 s each on 4 vCPUs (AMD EPYC).", "r²SCAN+rVV10 relaxation in VASP, 6 runs (96 to 102 atoms): 412 to 2,163 s each on 16 vCPUs (AMD EPYC, Intel Xeon).", "r²SCAN response to a field in VASP, 4 runs (96 to 102 atoms): 1,036 to 2,824 s each on 16 vCPUs (AMD EPYC, Intel Xeon).", "r²SCAN response to a field in VASP (again, by damped steps, as the Born charges had missed their sum rule) (99 atoms): 1,205 s on 16 vCPUs (Intel Xeon).", "r²SCAN+rVV10 force constants in VASP, 4 runs (96 to 102 atoms): 919 to 1,194 s each on 16 vCPUs (AMD EPYC, Intel Xeon).", "r²SCAN+rVV10 elastic constants in VASP, 6 runs (96 to 102 atoms): 614 to 2,864 s each on 16 vCPUs (AMD EPYC, Intel Xeon).", "HSE06 levels in VASP, 4 runs (96 to 102 atoms): 157 to 289 s each on 16 vCPUs (AMD EPYC, Intel Xeon).", "r²SCAN optical spectrum in VASP, 4 runs (96 to 102 atoms): 946 to 1,802 s each on 16 vCPUs (AMD EPYC)."]}